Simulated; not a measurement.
{"formula": "RbUCl6", "space_group": "R-3m", "property": "effective masses", "method": {"name": "r²SCAN+U without spin–orbit coupling or phonons, as the bare bands' conductivity masses, averaged over each edge's carriers at 300 K", "program": "The DFT code and BoltzTraP2 26.3.1"}, "notes": ["A carrier's mass is the harmonic mean over directions.", "The distance to the next band is the least at one k-point, among the states within 0.1 eV of the edge.", "The masses are averaged over magnetic domains.", "The moments are held in their order, which a real crystal may have lost at 300 K. Another order, even of nearly the same energy, can halve or double a heavy mass.", "Values are capped at 50 mₑ. A heavier mass is only rough, and the interpolation's noise can make it far too light.", "These masses can depend strongly on the U, and with the same U two codes differed by a quarter in one of our tests. Real carriers in such a crystal may hop as small polarons, which are left out.", "In reality an actinide's 5f bands are much changed by spin–orbit coupling and by correlation, which are left out, so the figures for any edge that is made of them are only a rough guide.", "The remaining notes are on the crystal's structure and ground state.", "The ground state's moments on uranium are the spins alone, without the orbital moments that spin–orbit coupling brings. The real moments on uranium, and their order, may be quite different, or they may vanish.", "In our tests on UO₂, CeO₂ and CeF₃, the gap in r²SCAN+U was about 1 to 3 eV too narrow (against the measured gaps in Chen and Kaltsoyannis, J. Phys. Chem. C 126, 11426, 2022; Lukens et al., Chemical Science, 2023; and Itoh et al., Journal of Luminescence, 2009).", "With spin–orbit coupling a gap in r²SCAN+U is usually too narrow, so it needn't be nearer the real one than the gap without.", "r²SCAN+U can choose the wrong magnetic order, or give one to a crystal that really has none."], "caution": "Some of these results are doubtful; see the notes after them.", "values": {"electron_mass_mₑ": 5.9, "electron_masses_by_direction_mₑ": {"in the ab plane": 8.3, "along c": 3.8}, "electron_density_of_states_mass_mₑ": 11, "effective_density_of_conduction_states_at_300_K_per_cm3": 9.5e+20, "distance_to_the_next_conduction_band_of_its_spin_eV": 0.0, "hole_mass_mₑ": 44, "hole_masses_by_direction_mₑ": {"in the ab plane": 35, "along c": "over 50"}, "hole_density_of_states_mass_mₑ": 15, "effective_density_of_valence_states_at_300_K_per_cm3": 1.5e+21, "distance_to_the_next_valence_band_of_its_spin_eV": 0.0}, "structure": {"cell": {"a": 9.908, "c": 9.108}, "sites": [["Rb", "3a", 0, 0, 0], ["U", "3b", 0, 0, 0.5], ["Cl", "18h", 0.1192, 0.8808, 0.6639]], "relaxed_in": "r²SCAN+U (U = 1 eV on uranium)", "starting_structure": "a calculated one from the Alexandria database"}, "ground_state": {"method": "r²SCAN+U", "program": "dft", "energy_above_hull_meV_per_atom": 6, "magnetic_order": "antiferromagnetic"}, "notes_on_the_results": {"notes": ["Holes: 35.4 mₑ in the ab plane and 84 along c, with a harmonic mean of 43.8. Their density-of-states mass, with all bands and valleys, is 15.3 mₑ. At the edge's own wavevector, the next band of its spin lies 0.02 eV lower. Among the states within 0.1 eV of the edge, that vertical distance falls to zero.", "The magnetic cell is twice as large as the crystal's primitive cell. That folds the bands, so the next band can be the same one, brought from another wavevector.", "The remaining notes are on the crystal's structure and ground state.", "The crystal's relaxation began in space group C2/m with 8 atoms in the primitive cell, and ended within 0.03 Å of the higher symmetry of space group R-3m.", "The crystal lies 6 meV per atom above another structure of this formula, one from our own calculations in space group R-3."], "on_the_method": {"known_error": "We have no test on magnets or on bands as narrow as its electrons' and holes', whose masses depend strongly on the functional and the U, and whose real carriers often hop as small polarons."}}, "run_times": {"this_property": ["r²SCAN+U single point with band energies, 6 runs (16 atoms, 80 k-points, spin-polarised): from 33 s (bands at 1 k-point) to 4.3 min (bands at 278 k-points) on 16 vCPUs, summing to 11 min.", "BoltzTraP2, band interpolation and Boltzmann transport (16 atoms, 30 bands, 461 irreducible k-points): 10 s on 4 vCPUs (AMD EPYC).", "Together these used 3.0 vCPU-hours."]}}